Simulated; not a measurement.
{"formula": "CePt", "space_group": "Cmcm", "property": "relaxed structure and ground state", "method": {"name": "PBE0", "program": "dft", "in_general": "The crystal is relaxed with density functional theory in a plane-wave PAW code, using PBE0, a hybrid functional with a quarter of exact exchange, with spin. DFT starts from a learned potential's guess (PET-MAD or PET-OMat) where that lies near the starting structure, and from the starting structure too where the guess goes far. A few collinear magnetic orders are tried wherever a moment survives, and the relaxation keeps the starting symmetry unless such an order lowers it. All this is at 0 K, for perfectly ordered crystals, without zero-point energy, spin–orbit coupling, a Hubbard U or long-range dispersion forces. Here r²SCAN relaxes each crystal first and searches its magnetic orders. PBE0 then relaxes it again on a coarser k-mesh, and its energy is corrected to the usual mesh by the change that r²SCAN shows between the two. In HSE06, where we tested it, that leaves an error of about 2 meV per atom in an insulator, and up to 20 in a metal. Where both functionals give a crystal no moments and a gap of over 0.15 eV, and r²SCAN shows that the coarser mesh displaces its structure, that is corrected in the same way.", "caveats": ["Elemental Ce has several states of the f electrons in PBE0, and we haven't checked that the lowest is found. So a formation energy is less sure than usual."]}, "notes": ["Ce's 4f electrons are in the valence. Functionals often place such levels poorly, and we haven't tested PBE0 on them.", "PBE0 began from r²SCAN's result, and ran on a coarser k-mesh. Its energy is corrected to the usual mesh by the change that r²SCAN shows between the two, which in a metal leaves it uncertain by 5 to 20 meV per atom.", "Elemental Ce has several states of the f electrons in PBE0, and we haven't checked that the lowest is found. So a formation energy is less sure than usual."], "values": {"volume_Å3_per_atom": 24.63, "density_g_per_cm3": 11.3, "formation_energy_eV_per_atom": -1.315, "band_gap_eV": 0.0, "magnetic_order": "ferromagnetic", "net_spin_moment_μB_per_formula_unit": 1.21, "largest_atomic_spin_moment_μB": 1.04}, "structure": {"cell": {"a": 3.914, "b": 11.253, "c": 4.474}, "sites": [["Ce", "4c", 0, 0.1361, 0.25], ["Pt", "4c", 0, 0.4088, 0.25]], "relaxed_in": "PBE0", "starting_structure": "a measured one from the Crystallography Open Database", "before_relaxation": {"space_group": "Cmcm", "cell": {"a": 3.884, "b": 10.845, "c": 4.516}, "sites": [["Ce", "4c", 0, 0.1362, 0.25], ["Pt", "4c", 0, 0.414, 0.25]]}}, "measured": ["Measured at an unlisted temperature: a = 3.884 Å, b = 10.845 Å and c = 4.516 Å (Blanco et al., Journal of Magnetism and Magnetic Materials 108, 51, 1992; COD 1539783). The relaxed volume is 3.6% larger. In the measured cell, the relaxed fractional coordinates put every atom within 0.06 Å of its measured place."], "notes_on_the_results": {"notes": ["Relaxed CePt: space group Cmcm, 4 atoms in the primitive cell, 24.63 Å³ per atom, 11.30 g/cm³", "Neighbours: Ce has 7 Pt (4 at 3.01, 1 at 3.07 and 2 at 3.22 Å) and 8 Ce (2 at 3.79, 2 at 3.91 and 4 at 3.92 Å). Pt has 7 Ce (4 at 3.01, 1 at 3.07 and 2 at 3.22 Å) and 2 Pt at 3.04 Å.", "Formation energy: −1.315 eV per atom, from double hcp Ce (space group P6_3/mmc, ferromagnetic in the lowest state that our search found in PBE0; PBE0 puts this form 16 meV per atom lower than fcc Ce) and fcc Pt (space group Fm-3m, ferromagnetic in the lowest state that our search found in PBE0, unlike the real metal).", "Magnetism: undecided, since PBE0 can't rank its best parallel and opposed orders. The results here are for the one that is ferromagnetic, with a net moment of 1.21 μB per formula unit (μ₀M = 0.285 T). The moments within atomic spheres, whose radii are about 0.4 of each atom's shortest bond and so grow with it, are Ce 1.04 μB. r²SCAN searched the magnetic orders from ten collinear starts, and its best with opposed spins was then relaxed in PBE0 too. In PBE0 that lies 1.8 meV per Ce above parallel spins, give or take 40 on these k-meshes, which is too little to rank them. In r²SCAN itself, the best order with opposed spins lies 2.5 meV per Ce above parallel spins.", "The d or f electrons can settle in several states. Started with a U on them, they end 29 meV per atom lower than from the usual start, before PBE0 moves any atom, and that state is given. The U itself isn't in the result.", "r²SCAN had relaxed the crystal to 24.11 Å³ per atom.", "Band gap (PBE0): none, so it is a metal."]}, "run_times": {"this_calculation": ["r²SCAN single point, 11 runs: from 16 s (4 atoms, 320 k-points, light settings) to 4.7 min (8 atoms, 160 k-points, spin-polarised, light settings) on 4 vCPUs, summing to 19 min.", "r²SCAN single point, 6 runs (spin-polarised): from 20 s (8 atoms, 192 k-points, light settings) to 1.8 min (8 atoms, 432 k-points) on 16 vCPUs, summing to 4.7 min.", "r²SCAN relaxation, 3 runs (spin-polarised): from 2.2 min (8 atoms, 1,080 k-points, 6 steps) to 5.3 min (4 atoms, 2,160 k-points, 8 steps) on 16 vCPUs, summing to 10 min.", "PBE0 single point, 4 runs (spin-polarised): from 3.0 min (4 atoms, 288 k-points) to 42 min (8 atoms, 144 k-points) on 16 vCPUs, summing to 71 min.", "PBEsol+U single point, 4 runs (spin-polarised): from 5 s (4 atoms, 36 k-points) to 17 s (8 atoms, 18 k-points) on 4 vCPUs, summing to 38 s.", "PBEsol+U search for the lowest filling of the orbitals, 2 runs (spin-polarised, light settings): 9 s (4 atoms, 36 k-points) and 26 s (8 atoms, 18 k-points) on 4 vCPUs (Intel Xeon).", "PBE0 relaxation, 2 runs (spin-polarised): 14 min (4 atoms, 288 k-points, 7 steps) and 38 min (8 atoms, 144 k-points, 6 steps) on 16 vCPUs.", "Together these used 38 vCPU-hours."]}}